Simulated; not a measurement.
{"material": "YIr on 4H-SiC(000-1)", "family": "contacts to silicon carbide", "design": {"semiconductor": "4H-SiC", "face": "(000-1)", "contact": "YIr"}, "name": "YIr on 4H-SiC(000-1)", "semiconductor": "4H-SiC", "semiconductor_face": "(000-1)", "contact": "YIr", "contact_structure": "relaxed from COD 1523282", "contact_space_group": "Pm-3m", "spin": "none, so any magnetic order is left out", "terminating_element": null, "segregated_element": null, "method": "Periodic cells of alternating semiconductor and contact, each with two interfaces and its own orientation of the contact, which takes the strain. The learned potential PET-MAD chose each cell's endings and arrangement. Our DFT code then relaxed all but the semiconductor's middle in r²SCAN (PAW, 480 eV). A barrier joins r²SCAN's Fermi level to the bulk's HSE06 band edges through the electrostatic potential in that middle, with spin–orbit coupling in the valence edge. It is the named face's, and the interface energy is the mean of that face's and the opposite one's. The interface energy is against the bulk semiconductor and the strained contact, whose strain energy is the learned potential's, at the chemical potentials given, which are in the middle of any range that is left free, and against the pure element for any added atoms. That with no reservoir has each cell at the potentials that favour it least, of those that the two crystals allow. A relaxation has settled once its forces are under 0.12 eV/Å and the next step promises under 0.03 eV, or once they are under 0.35 eV/Å and two steps have gained under 0.03 eV.", "check_against_measurements": {"summary": "This method failed its comparison with measurements on such contacts. Against 8 published barriers of cleanly laid or reacted contacts on bare 6H-SiC, it was 0.39 eV off (root mean square), and 0.18 eV too high on average. Seven more, on oxygen-covered 3C-SiC, were 0.71 eV too low. Over all 15, the difference between two contacts was 0.51 eV off, which is worse than the 0.41 eV of predicting none, and had the right sign in only 12 of 23 pairs that differ by 0.2 eV or more. Most compounds, and interface energies, are unchecked. The calculated gaps are 0.11 to 0.14 eV under the measured ones in Hara's thesis (Kyoto University). So these values are this method's, and aren't known to be a real contact's.", "properties": {}}, "notes": ["on this polar face the barrier is rough, as the potential's slope in the semiconductor's middle is followed in a straight line to the face", "every interface is clean and at 0 K; the search lets the outer 3 to 4 Å of each crystal mix, which for a reactive metal can take up most or all of the contact, as that may be only 11 Å thick", "the search is short and can miss the lowest arrangement, and the barriers have no image lowering or band bending", "the k-mesh is shifted to leave out the zone's centre, so states at a band's very edge aren't sampled; a negative barrier means that the Fermi level lies in the band, and its size is rough", "VASP supplied the band edges' small steps from the k-mesh to the true extrema, and the spin–orbit shift", "the search could add or remove outer atoms, so the element that meets the contact needn't be the one that usually ends this face"], "electron_barrier_eV": 1.78, "hole_barrier_eV": 1.36, "hse06_band_gap_eV": 3.14, "interface_energy_J_per_m2": 1.24, "interface_energy_with_no_reservoir_J_per_m2": 1.63, "values_are": "means over the cells", "cells_without_a_result": 0, "barrier_standard_error_eV": 0.4, "barrier_standard_error_is": "from these cells' scatter", "chemical_potentials_against_the_elements_eV": {"Si": -0.36, "C": -0.36, "Y": -0.88, "Ir": -0.88}, "cells": [{"contact_face": "(111)", "contact_strains_percent": [-2.7, -2.7], "area_angstrom2": 57.4, "formula": "C56Ir18Si63Y20", "electron_barrier_eV": 2.17, "hole_barrier_eV": 0.97, "interface_energy_J_per_m2": 1.2, "rough_electron_barrier_at_the_opposite_face_eV": 1.59, "k_mesh": [4, 4, 1], "largest_force_eV_per_angstrom": 0.025, "relaxation_settled": true, "thickest_mixed_layer_angstrom": 0.2, "contact_atoms": 38, "contact_atoms_over_3.6_angstrom_from_the_semiconductors": 22, "structure_from_the_learned_potential": {"lattice_angstrom": [[6.152, 5.327, 0.0], [-7.689, 2.664, 0.0], [0.236, 2.857, 36.244]], "species": ["Ir", "Ir", "Ir", "Y", "Y", "Y", "Ir", "Y", "Y", "Ir", "Y", "Si", "Si", "Ir", "Si", "Si", "Si", "Si", "Si", "Si", "Si", "C", "C", "C", "C", "C", "C", "C", "Si", "Si", "Si", "Si", "Si", "Si", "Si", "C", "C", "C", "C", "C", "C", "C", "Si", "Si", "Si", "Si", "Si", "Si", "Si", "C", "C", "C", "C", "C", "C", "C", "Si", "Si", "Si", "Si", "Si", "Si", "Si", "C", "C", "C", "C", "C", "C", "C", "Si", "Si", "Si", "Si", "Si", "Si", "Si", "C", "C", "C", "C", "C", "C", "C", "Si", "Si", "Si", "Si", "Si", "Si", "Si", "C", "C", "C", "C", "C", "C", "C", "Si", "Si", "Si", "Si", "Si", "Si", "Si", "C", "C", "C", "C", "C", "C", "C", "Si", "Si", "Si", "Si", "Si", "Si", "Si", "C", "C", "C", "C", "C", "C", "C", "Si", "Si", "Si", "Si", "Si", "Y", "Y", "Ir", "Ir", "Ir", "Y", "Y", "Y", "Ir", "Ir", "Ir", "Y", "Y", "Y", "Ir", "Ir", "Ir", "Y", "Y", "Y", "Ir", "Ir", "Ir", "Y", "Y", "Y"], "cartesian_positions_angstrom": [[5.241, 5.398, -16.648], [0.733, 4.54, -16.459], [-3.981, 3.679, -16.428], [2.814, 6.373, -15.602], [-1.79, 5.467, -15.45], [0.986, 1.815, -15.445], [3.26, 3.592, -14.694], [-4.007, 3.643, -13.391], [1.088, 4.636, -13.258], [-1.183, 2.977, -13.031], [4.698, 5.41, -13.029], [-1.819, 5.348, -12.547], [0.913, 1.745, -12.519], [-0.225, 7.249, -12.326], [-1.506, 2.704, -10.644], [3.046, 5.312, -10.45], [-4.747, 2.612, -10.427], [-3.025, 5.336, -10.393], [-0.032, 5.473, -10.372], [1.509, 2.625, -10.345], [-7.569, 2.63, -10.314], [-1.505, 0.895, -9.924], [-3.099, 3.519, -9.912], [-0.02, 3.607, -9.838], [3.08, 3.534, -9.812], [1.559, 6.216, -9.714], [-1.56, 6.225, -9.617], [-6.14, 3.571, -9.607], [-3.081, 3.542, -7.947], [-1.533, 0.9, -7.948], [-0.014, 3.567, -7.916], [3.08, 3.551, -7.892], [1.542, 6.213, -7.85], [-1.545, 6.217, -7.787], [-6.142, 3.559, -7.783], [-3.063, 1.78, -7.288], [-0.016, 1.792, -7.264], [1.535, 4.428, -7.265], [-1.554, 4.422, -7.257], [4.597, 4.466, -7.258], [-4.586, 4.446, -7.246], [0.008, 7.099, -7.202], [-0.009, 1.785, -5.362], [1.537, 4.434, -5.362], [-4.599, 4.444, -5.352], [4.605, 4.453, -5.357], [-3.067, 1.779, -5.372], [-1.543, 4.43, -5.358], [0.006, 7.101, -5.329], [-6.152, 3.56, -4.725], [3.076, 3.555, -4.723], [-3.075, 3.546, -4.72], [-1.546, 6.214, -4.725], [-1.538, 0.894, -4.722], [-0.001, 3.555, -4.722], [1.549, 6.212, -4.724], [-6.152, 3.552, -2.832], [3.076, 3.552, -2.832], [-3.076, 3.552, -2.832], [-1.538, 6.215, -2.832], [-1.538, 0.888, -2.832], [0.0, 3.552, -2.832], [1.538, 6.215, -2.832], [-4.614, 2.664, -2.209], [-3.076, 5.327, -2.209], [-1.538, 2.664, -2.209], [0.0, 5.327, -2.209], [0.0, 0.0, -2.209], [1.538, 2.664, -2.209], [3.076, 5.327, -2.209], [-4.614, 2.664, -0.315], [-3.076, 5.327, -0.315], [-1.538, 2.664, -0.315], [0.0, 5.327, -0.315], [0.0, 0.0, -0.315], [1.538, 2.664, -0.315], [3.076, 5.327, -0.315], [-6.152, 3.552, 0.315], [3.076, 3.552, 0.315], [-3.076, 3.552, 0.315], [-1.538, 6.215, 0.315], [-1.538, 0.888, 0.315], [0.0, 3.552, 0.315], [1.538, 6.215, 0.315], [-6.152, 3.552, 2.203], [3.076, 3.552, 2.203], [-3.076, 3.552, 2.203], [-1.538, 6.215, 2.203], [-1.538, 0.888, 2.203], [0.0, 3.552, 2.203], [1.538, 6.215, 2.203], [0.0, 1.776, 2.826], [1.538, 4.44, 2.826], [-4.614, 4.44, 2.826], [4.614, 4.44, 2.826], [-3.076, 1.776, 2.826], [-1.538, 4.44, 2.826], [0.0, 7.103, 2.826], [-0.001, 1.774, 4.732], [1.541, 4.44, 4.721], [-4.615, 4.43, 4.739], [4.609, 4.446, 4.716], [-3.071, 1.775, 4.718], [-1.54, 4.43, 4.723], [0.001, 7.115, 4.723], [-6.166, 3.557, 5.402], [3.078, 3.55, 5.361], [-3.074, 3.54, 5.348], [-1.545, 6.222, 5.318], [-1.535, 0.884, 5.363], [0.012, 3.548, 5.355], [1.538, 6.217, 5.33], [-1.562, 6.213, 7.183], [1.53, 6.264, 7.216], [3.099, 3.556, 7.254], [-0.011, 3.548, 7.253], [-1.541, 0.926, 7.273], [-3.068, 3.484, 7.262], [-6.138, 3.54, 7.334], [-0.006, 5.354, 7.763], [-3.06, 5.273, 7.815], [3.052, 5.348, 7.834], [-4.613, 2.657, 7.875], [-1.514, 2.669, 7.873], [6.1, 5.298, 7.938], [1.568, 2.702, 7.951], [-0.331, 5.456, 9.582], [-2.686, 5.064, 9.66], [3.002, 5.553, 9.712], [1.983, 2.931, 9.841], [-1.749, 7.522, 9.861], [-4.913, 2.514, 10.3], [-0.991, 2.646, 10.291], [3.958, 3.928, 11.039], [1.2, 4.76, 11.158], [-3.128, 3.888, 11.753], [-1.183, 5.822, 12.453], [1.879, 2.1, 12.604], [-2.715, 1.073, 12.608], [-0.688, 2.99, 13.47], [-5.22, 2.103, 13.589], [3.954, 3.801, 13.759], [-0.117, 0.321, 14.66], [1.338, 4.739, 14.597], [-3.167, 3.838, 14.681], [-1.165, 5.67, 15.646], [1.932, 2.088, 15.652], [-2.691, 1.134, 15.612], [-0.65, 2.964, 16.641], [-5.225, 2.072, 16.666], [3.96, 3.857, 16.716], [-0.094, 0.306, 17.674], [1.367, 4.717, 17.687], [-3.19, 3.867, 17.718], [-1.138, 5.675, 18.684], [1.935, 2.076, 18.709], [-2.698, 1.139, 18.694]]}, "structure_relaxed_in_r2scan": {"lattice_angstrom": [[6.152, 5.327, 0.0], [-7.689, 2.664, 0.0], [0.246, 2.897, 36.23]], "species": ["Ir", "Ir", "Ir", "Y", "Y", "Y", "Ir", "Y", "Y", "Ir", "Y", "Si", "Si", "Ir", "Si", "Si", "Si", "Si", "Si", "Si", "Si", "C", "C", "C", "C", "C", "C", "C", "Si", "Si", "Si", "Si", "Si", "Si", "Si", "C", "C", "C", "C", "C", "C", "C", "Si", "Si", "Si", "Si", "Si", "Si", "Si", "C", "C", "C", "C", "C", "C", "C", "Si", "Si", "Si", "Si", "Si", "Si", "Si", "C", "C", "C", "C", "C", "C", "C", "Si", "Si", "Si", "Si", "Si", "Si", "Si", "C", "C", "C", "C", "C", "C", "C", "Si", "Si", "Si", "Si", "Si", "Si", "Si", "C", "C", "C", "C", "C", "C", "C", "Si", "Si", "Si", "Si", "Si", "Si", "Si", "C", "C", "C", "C", "C", "C", "C", "Si", "Si", "Si", "Si", "Si", "Si", "Si", "C", "C", "C", "C", "C", "C", "C", "Si", "Si", "Si", "Si", "Si", "Y", "Y", "Ir", "Ir", "Ir", "Y", "Y", "Y", "Ir", "Ir", "Ir", "Y", "Y", "Y", "Ir", "Ir", "Ir", "Y", "Y", "Y", "Ir", "Ir", "Ir", "Y", "Y", "Y"], "cartesian_positions_angstrom": [[5.248, 5.415, -16.619], [0.726, 4.527, -16.469], [-3.968, 3.69, -16.419], [2.723, 6.374, -15.607], [-1.752, 5.505, -15.402], [1.032, 1.787, -15.424], [3.262, 3.658, -14.711], [-3.985, 3.702, -13.364], [1.148, 4.622, -13.163], [-1.146, 3.021, -13.006], [4.636, 5.44, -12.944], [-1.79, 5.393, -12.535], [0.906, 1.714, -12.538], [-0.185, 7.252, -12.329], [-1.511, 2.702, -10.616], [3.005, 5.31, -10.492], [-4.756, 2.606, -10.446], [-3.031, 5.343, -10.378], [-0.028, 5.479, -10.354], [1.52, 2.618, -10.349], [-7.572, 2.617, -10.328], [-1.516, 0.884, -9.94], [-3.103, 3.52, -9.911], [-0.009, 3.609, -9.843], [3.077, 3.531, -9.809], [1.55, 6.221, -9.697], [-1.564, 6.219, -9.612], [-6.145, 3.569, -9.612], [-3.086, 3.536, -7.939], [-1.532, 0.888, -7.953], [-0.009, 3.569, -7.909], [3.077, 3.544, -7.891], [1.544, 6.211, -7.842], [-1.547, 6.214, -7.785], [-6.144, 3.555, -7.788], [-3.059, 1.775, -7.282], [-0.017, 1.789, -7.267], [1.537, 4.427, -7.257], [-1.554, 4.42, -7.257], [4.596, 4.459, -7.254], [-4.59, 4.44, -7.241], [0.006, 7.097, -7.199], [-0.011, 1.783, -5.36], [1.536, 4.432, -5.357], [-4.6, 4.441, -5.35], [4.603, 4.452, -5.354], [-3.067, 1.777, -5.367], [-1.545, 4.427, -5.356], [0.003, 7.1, -5.328], [-6.153, 3.558, -4.726], [3.075, 3.552, -4.722], [-3.076, 3.545, -4.72], [-1.546, 6.212, -4.726], [-1.538, 0.892, -4.722], [-0.003, 3.553, -4.724], [1.546, 6.211, -4.725], [-6.152, 3.552, -2.832], [3.076, 3.552, -2.832], [-3.076, 3.552, -2.832], [-1.538, 6.215, -2.832], [-1.538, 0.888, -2.832], [0.0, 3.552, -2.832], [1.538, 6.215, -2.832], [-4.614, 2.664, -2.209], [-3.076, 5.327, -2.209], [-1.538, 2.664, -2.209], [0.0, 5.327, -2.209], [0.0, 0.0, -2.209], [1.538, 2.664, -2.209], [3.076, 5.327, -2.209], [-4.614, 2.664, -0.315], [-3.076, 5.327, -0.315], [-1.538, 2.664, -0.315], [0.0, 5.327, -0.315], [0.0, 0.0, -0.315], [1.538, 2.664, -0.315], [3.076, 5.327, -0.315], [-6.152, 3.552, 0.315], [3.076, 3.552, 0.315], [-3.076, 3.552, 0.315], [-1.538, 6.215, 0.315], [-1.538, 0.888, 0.315], [0.0, 3.552, 0.315], [1.538, 6.215, 0.315], [-6.152, 3.552, 2.203], [3.076, 3.552, 2.203], [-3.076, 3.552, 2.203], [-1.538, 6.215, 2.203], [-1.538, 0.888, 2.203], [0.0, 3.552, 2.203], [1.538, 6.215, 2.203], [0.0, 1.776, 2.826], [1.538, 4.44, 2.826], [-4.614, 4.44, 2.826], [4.614, 4.44, 2.826], [-3.076, 1.776, 2.826], [-1.538, 4.44, 2.826], [0.0, 7.103, 2.826], [-0.001, 1.772, 4.732], [1.54, 4.438, 4.721], [-4.614, 4.428, 4.738], [4.608, 4.444, 4.714], [-3.072, 1.773, 4.717], [-1.539, 4.426, 4.721], [0.003, 7.112, 4.722], [-6.168, 3.555, 5.399], [3.08, 3.546, 5.357], [-3.072, 3.538, 5.345], [-1.545, 6.219, 5.31], [-1.536, 0.88, 5.362], [0.014, 3.546, 5.356], [1.539, 6.214, 5.329], [-1.558, 6.206, 7.167], [1.535, 6.259, 7.213], [3.099, 3.554, 7.245], [-0.007, 3.546, 7.254], [-1.543, 0.921, 7.272], [-3.069, 3.486, 7.252], [-6.133, 3.534, 7.333], [-0.01, 5.356, 7.763], [-3.058, 5.273, 7.809], [3.055, 5.344, 7.838], [-4.608, 2.652, 7.874], [-1.513, 2.668, 7.877], [6.103, 5.284, 7.931], [1.576, 2.697, 7.955], [-0.337, 5.444, 9.576], [-2.703, 5.07, 9.651], [2.985, 5.554, 9.698], [1.973, 2.917, 9.828], [-1.749, 7.496, 9.833], [-4.923, 2.531, 10.28], [-0.967, 2.612, 10.282], [3.934, 3.932, 11.027], [1.196, 4.759, 11.138], [-3.118, 3.895, 11.756], [-1.158, 5.83, 12.469], [1.89, 2.118, 12.596], [-2.733, 1.086, 12.603], [-0.704, 3.002, 13.5], [-5.231, 2.128, 13.627], [3.997, 3.826, 13.738], [-0.124, 0.359, 14.653], [1.346, 4.758, 14.6], [-3.177, 3.855, 14.682], [-1.171, 5.686, 15.654], [1.938, 2.116, 15.655], [-2.705, 1.169, 15.646], [-0.645, 2.994, 16.647], [-5.25, 2.098, 16.671], [3.967, 3.88, 16.706], [-0.106, 0.333, 17.694], [1.377, 4.757, 17.679], [-3.192, 3.887, 17.692], [-1.142, 5.702, 18.728], [1.933, 2.115, 18.7], [-2.686, 1.18, 18.691]]}}, {"contact_face": "(110)", "contact_strains_percent": [6.1, -6.4], "area_angstrom2": 65.5, "formula": "C64Ir24Si72Y24", "electron_barrier_eV": 0.97, "hole_barrier_eV": 2.16, "interface_energy_J_per_m2": 1.29, "rough_electron_barrier_at_the_opposite_face_eV": 1.41, "k_mesh": [4, 4, 1], "largest_force_eV_per_angstrom": 0.104, "relaxation_settled": true, "thickest_mixed_layer_angstrom": 0.0, "contact_atoms": 48, "contact_atoms_over_3.6_angstrom_from_the_semiconductors": 32, "structure_from_the_learned_potential": {"lattice_angstrom": [[-3.076, 5.327, 0.0], [-7.689, -7.991, 0.0], [-2.245, -5.9, 36.997]], "species": ["Y", "Ir", "Y", "Ir", "Ir", "Ir", "Y", "Y", "Ir", "Y", "Y", "Y", "Y", "Ir", "Ir", "Ir", "Si", "Si", "Si", "Si", "Si", "Si", "Si", "Si", "C", "C", "C", "C", "C", "C", "C", "C", "Si", "Si", "Si", "Si", "Si", "Si", "Si", "Si", "C", "C", "C", "C", "C", "C", "C", "C", "Si", "Si", "Si", "Si", "Si", "Si", "Si", "Si", "C", "C", "C", "C", "C", "C", "C", "C", "Si", "Si", "Si", "Si", "Si", "Si", "Si", "Si", "C", "C", "C", "C", "C", "C", "C", "C", "Si", "Si", "Si", "Si", "Si", "Si", "Si", "Si", "C", "C", "C", "C", "C", "C", "C", "C", "Si", "Si", "Si", "Si", "Si", "Si", "Si", "Si", "C", "C", "C", "C", "C", "C", "C", "C", "Si", "Si", "Si", "Si", "Si", "Si", "Si", "Si", "C", "C", "C", "C", "C", "C", "C", "C", "Si", "Si", "Si", "Si", "Si", "Si", "Si", "Si", "C", "C", "C", "C", "C", "C", "C", "C", "Si", "Si", "Si", "Si", "Si", "Si", "Si", "Si", "Ir", "Ir", "Ir", "Ir", "Y", "Y", "Y", "Y", "Ir", "Y", "Y", "Y", "Ir", "Ir", "Ir", "Y", "Y", "Ir", "Y", "Ir", "Y", "Ir", "Y", "Ir", "Y", "Ir", "Y", "Ir", "Y", "Ir", "Y", "Ir"], "cartesian_positions_angstrom": [[-2.862, 0.643, -15.39], [-5.541, -0.12, -15.26], [-9.45, -3.884, -15.256], [-6.706, -3.341, -15.217], [-4.372, 3.214, -15.232], [-7.894, -6.624, -15.219], [-8.262, -0.649, -15.165], [-3.957, -2.739, -15.098], [-2.415, 2.533, -12.94], [-1.104, -0.338, -12.921], [-7.472, -4.955, -12.865], [-6.202, -1.834, -12.823], [-4.735, 1.143, -12.81], [-9.096, -2.325, -12.609], [-4.631, -4.668, -12.481], [-3.433, -1.911, -12.331], [-1.667, 2.583, -10.586], [-7.824, -2.69, -10.48], [-3.096, -0.139, -10.451], [-6.277, 0.055, -10.418], [-5.995, -5.298, -10.379], [-4.661, 2.782, -10.378], [-4.542, -2.652, -10.352], [-10.583, -2.604, -10.384], [-7.71, -4.504, -9.934], [-4.628, 0.907, -9.914], [-6.193, -1.787, -9.903], [-1.526, 0.821, -9.891], [-3.057, 3.588, -9.777], [-9.161, -1.707, -9.637], [-4.594, -4.372, -9.601], [-3.083, -1.774, -9.571], [-7.699, -4.459, -7.955], [-1.53, 0.867, -7.939], [-6.173, -1.774, -7.919], [-4.623, 0.895, -7.922], [-3.067, 3.559, -7.886], [-9.21, -1.761, -7.802], [-4.606, -4.419, -7.772], [-3.072, -1.77, -7.763], [-3.072, 1.763, -7.309], [-6.182, -3.543, -7.272], [-7.705, -6.213, -7.277], [-4.643, -0.875, -7.266], [-9.213, -3.562, -7.271], [-1.517, -0.876, -7.236], [-7.674, -0.879, -7.219], [-6.129, 1.775, -7.206], [-7.699, -6.209, -5.366], [-6.167, -3.544, -5.36], [-4.627, -0.879, -5.356], [-9.222, -3.56, -5.363], [-7.684, -0.888, -5.335], [-6.139, 1.776, -5.327], [-1.526, -0.877, -5.348], [-3.074, 1.771, -5.378], [-9.233, -1.778, -4.732], [-4.619, -4.433, -4.724], [-3.076, -1.766, -4.727], [-7.69, -4.44, -4.723], [-6.152, -1.775, -4.716], [-4.605, 0.889, -4.718], [-3.072, 3.546, -4.731], [-1.539, 0.894, -4.725], [-9.227, -1.776, -2.832], [-4.614, -4.44, -2.832], [-3.076, -1.776, -2.832], [-7.69, -4.44, -2.832], [-6.152, -1.776, -2.832], [-4.614, 0.888, -2.832], [-3.076, 3.552, -2.832], [-1.538, 0.888, -2.832], [-7.69, -2.664, -2.209], [-6.152, 0.0, -2.209], [-4.614, 2.664, -2.209], [-6.152, -5.327, -2.209], [-4.614, -2.664, -2.209], [-3.076, 0.0, -2.209], [-1.538, 2.664, -2.209], [0.0, 0.0, -2.209], [-7.69, -2.664, -0.315], [-6.152, 0.0, -0.315], [-4.614, 2.664, -0.315], [-6.152, -5.327, -0.315], [-4.614, -2.664, -0.315], [-3.076, 0.0, -0.315], [-1.538, 2.664, -0.315], [0.0, 0.0, -0.315], [-9.227, -1.776, 0.315], [-4.614, -4.44, 0.315], [-3.076, -1.776, 0.315], [-7.69, -4.44, 0.315], [-6.152, -1.776, 0.315], [-4.614, 0.888, 0.315], [-3.076, 3.552, 0.315], [-1.538, 0.888, 0.315], [-9.227, -1.776, 2.203], [-4.614, -4.44, 2.203], [-3.076, -1.776, 2.203], [-7.69, -4.44, 2.203], [-6.152, -1.776, 2.203], [-4.614, 0.888, 2.203], [-3.076, 3.552, 2.203], [-1.538, 0.888, 2.203], [-7.69, -6.215, 2.826], [-6.152, -3.552, 2.826], [-4.614, -0.888, 2.826], [-9.227, -3.552, 2.826], [-7.69, -0.888, 2.826], [-6.152, 1.776, 2.826], [-1.538, -0.888, 2.826], [-3.076, 1.776, 2.826], [-7.697, -6.208, 4.728], [-6.15, -3.558, 4.719], [-4.608, -0.893, 4.714], [-9.228, -3.545, 4.716], [-7.688, -0.893, 4.716], [-6.151, 1.768, 4.718], [-1.542, -0.884, 4.717], [-3.074, 1.778, 4.714], [-9.233, -1.77, 5.356], [-4.613, -4.452, 5.363], [-3.073, -1.785, 5.36], [-7.694, -4.426, 5.375], [-6.145, -1.784, 5.342], [-4.607, 0.884, 5.345], [-3.078, 3.558, 5.337], [-1.545, 0.89, 5.374], [-3.08, 3.56, 7.209], [-6.138, -1.782, 7.216], [-4.6, 0.879, 7.222], [-9.241, -1.766, 7.238], [-4.61, -4.47, 7.25], [-3.068, -1.805, 7.244], [-7.705, -4.404, 7.272], [-1.55, 0.89, 7.27], [-6.121, -0.012, 7.842], [-9.242, -5.309, 7.861], [-4.592, 2.651, 7.853], [-0.012, 0.002, 7.868], [-4.612, -2.702, 7.858], [-6.179, -5.322, 7.878], [-3.082, -0.031, 7.881], [-7.69, -2.609, 7.886], [-4.332, 2.587, 9.717], [-5.985, -0.193, 9.721], [-1.762, 2.791, 9.732], [-6.255, -5.399, 9.745], [-10.674, -2.778, 9.744], [-4.596, -2.718, 9.729], [-7.565, -2.204, 9.749], [-3.284, -0.216, 9.748], [-5.903, 1.658, 11.158], [-6.296, -3.53, 11.192], [-7.886, -6.235, 11.201], [-1.559, -0.908, 11.255], [-9.174, -3.415, 12.07], [-3.001, 1.584, 12.095], [-7.814, -0.381, 12.129], [-4.335, -1.505, 12.199], [-4.526, -3.636, 14.369], [-0.68, 0.401, 14.316], [-7.132, -4.344, 14.387], [-5.006, 2.488, 14.398], [-2.211, 3.07, 14.481], [-8.722, -1.716, 14.525], [-3.409, -0.128, 14.543], [-6.07, -0.934, 14.81], [-9.338, -3.288, 16.874], [-7.783, -5.974, 16.855], [-5.136, -5.254, 16.963], [-6.623, -2.685, 16.956], [-2.796, 1.435, 16.89], [-1.272, -1.222, 16.847], [-3.924, -1.926, 16.952], [-5.512, 0.836, 16.939], [-7.264, -4.291, 19.332], [-8.742, -1.691, 19.342], [-6.067, -0.931, 19.303], [-4.538, -3.578, 19.347], [-0.682, 0.387, 19.338], [-2.245, 3.071, 19.35], [-4.917, 2.436, 19.355], [-3.394, -0.183, 19.33]]}, "structure_relaxed_in_r2scan": {"lattice_angstrom": [[-3.076, 5.327, 0.0], [-7.689, -7.991, 0.0], [-2.274, -5.964, 36.89]], "species": ["Y", "Ir", "Y", "Ir", "Ir", "Ir", "Y", "Y", "Ir", "Y", "Y", "Y", "Y", "Ir", "Ir", "Ir", "Si", "Si", "Si", "Si", "Si", "Si", "Si", "Si", "C", "C", "C", "C", "C", "C", "C", "C", "Si", "Si", "Si", "Si", "Si", "Si", "Si", "Si", "C", "C", "C", "C", "C", "C", "C", "C", "Si", "Si", "Si", "Si", "Si", "Si", "Si", "Si", "C", "C", "C", "C", "C", "C", "C", "C", "Si", "Si", "Si", "Si", "Si", "Si", "Si", "Si", "C", "C", "C", "C", "C", "C", "C", "C", "Si", "Si", "Si", "Si", "Si", "Si", "Si", "Si", "C", "C", "C", "C", "C", "C", "C", "C", "Si", "Si", "Si", "Si", "Si", "Si", "Si", "Si", "C", "C", "C", "C", "C", "C", "C", "C", "Si", "Si", "Si", "Si", "Si", "Si", "Si", "Si", "C", "C", "C", "C", "C", "C", "C", "C", "Si", "Si", "Si", "Si", "Si", "Si", "Si", "Si", "C", "C", "C", "C", "C", "C", "C", "C", "Si", "Si", "Si", "Si", "Si", "Si", "Si", "Si", "Ir", "Ir", "Ir", "Ir", "Y", "Y", "Y", "Y", "Ir", "Y", "Y", "Y", "Ir", "Ir", "Ir", "Y", "Y", "Ir", "Y", "Ir", "Y", "Ir", "Y", "Ir", "Y", "Ir", "Y", "Ir", "Y", "Ir", "Y", "Ir"], "cartesian_positions_angstrom": [[-2.851, 0.678, -15.38], [-5.522, -0.126, -15.215], [-9.47, -3.786, -15.199], [-6.71, -3.271, -15.178], [-4.344, 3.234, -15.211], [-7.921, -6.505, -15.184], [-8.267, -0.575, -15.112], [-3.927, -2.704, -15.037], [-2.403, 2.517, -12.946], [-1.082, -0.242, -12.894], [-7.478, -4.87, -12.813], [-6.185, -1.797, -12.787], [-4.693, 1.15, -12.782], [-9.076, -2.206, -12.6], [-4.597, -4.582, -12.495], [-3.371, -1.881, -12.304], [-1.681, 2.575, -10.584], [-7.815, -2.682, -10.469], [-3.101, -0.149, -10.448], [-6.272, 0.056, -10.42], [-5.993, -5.333, -10.404], [-4.678, 2.783, -10.398], [-4.544, -2.678, -10.366], [-10.591, -2.606, -10.379], [-7.71, -4.513, -9.947], [-4.629, 0.909, -9.905], [-6.186, -1.791, -9.896], [-1.536, 0.819, -9.874], [-3.077, 3.586, -9.78], [-9.171, -1.723, -9.621], [-4.608, -4.395, -9.602], [-3.097, -1.786, -9.566], [-7.699, -4.472, -7.964], [-1.535, 0.856, -7.936], [-6.171, -1.782, -7.926], [-4.626, 0.892, -7.932], [-3.078, 3.554, -7.893], [-9.213, -1.771, -7.801], [-4.611, -4.431, -7.781], [-3.08, -1.779, -7.764], [-3.076, 1.759, -7.3], [-6.184, -3.553, -7.267], [-7.708, -6.224, -7.266], [-4.645, -0.88, -7.258], [-9.217, -3.574, -7.264], [-1.527, -0.887, -7.224], [-7.676, -0.891, -7.21], [-6.137, 1.766, -7.199], [-7.702, -6.215, -5.365], [-6.17, -3.551, -5.362], [-4.631, -0.884, -5.357], [-9.223, -3.568, -5.365], [-7.683, -0.895, -5.336], [-6.142, 1.768, -5.33], [-1.529, -0.883, -5.346], [-3.077, 1.765, -5.378], [-9.233, -1.783, -4.728], [-4.621, -4.438, -4.718], [-3.079, -1.771, -4.722], [-7.691, -4.446, -4.718], [-6.152, -1.782, -4.71], [-4.607, 0.884, -4.713], [-3.073, 3.541, -4.726], [-1.54, 0.89, -4.72], [-9.227, -1.776, -2.832], [-4.614, -4.44, -2.832], [-3.076, -1.776, -2.832], [-7.69, -4.44, -2.832], [-6.152, -1.776, -2.832], [-4.614, 0.888, -2.832], [-3.076, 3.552, -2.832], [-1.538, 0.888, -2.832], [-7.69, -2.664, -2.209], [-6.152, 0.0, -2.209], [-4.614, 2.664, -2.209], [-6.152, -5.327, -2.209], [-4.614, -2.664, -2.209], [-3.076, 0.0, -2.209], [-1.538, 2.664, -2.209], [0.0, 0.0, -2.209], [-7.69, -2.664, -0.315], [-6.152, 0.0, -0.315], [-4.614, 2.664, -0.315], [-6.152, -5.327, -0.315], [-4.614, -2.664, -0.315], [-3.076, 0.0, -0.315], [-1.538, 2.664, -0.315], [0.0, 0.0, -0.315], [-9.227, -1.776, 0.315], [-4.614, -4.44, 0.315], [-3.076, -1.776, 0.315], [-7.69, -4.44, 0.315], [-6.152, -1.776, 0.315], [-4.614, 0.888, 0.315], [-3.076, 3.552, 0.315], [-1.538, 0.888, 0.315], [-9.227, -1.776, 2.203], [-4.614, -4.44, 2.203], [-3.076, -1.776, 2.203], [-7.69, -4.44, 2.203], [-6.152, -1.776, 2.203], [-4.614, 0.888, 2.203], [-3.076, 3.552, 2.203], [-1.538, 0.888, 2.203], [-7.69, -6.215, 2.826], [-6.152, -3.552, 2.826], [-4.614, -0.888, 2.826], [-9.227, -3.552, 2.826], [-7.69, -0.888, 2.826], [-6.152, 1.776, 2.826], [-1.538, -0.888, 2.826], [-3.076, 1.776, 2.826], [-7.691, -6.207, 4.731], [-6.148, -3.555, 4.722], [-4.604, -0.891, 4.716], [-9.224, -3.544, 4.719], [-7.686, -0.89, 4.718], [-6.147, 1.769, 4.721], [-1.537, -0.883, 4.718], [-3.07, 1.777, 4.718], [-9.226, -1.768, 5.36], [-4.61, -4.448, 5.361], [-3.067, -1.783, 5.354], [-7.69, -4.425, 5.372], [-6.141, -1.778, 5.34], [-4.602, 0.886, 5.348], [-3.073, 3.558, 5.336], [-1.537, 0.891, 5.37], [-3.072, 3.559, 7.21], [-6.133, -1.775, 7.218], [-4.596, 0.883, 7.233], [-9.226, -1.763, 7.249], [-4.603, -4.456, 7.255], [-3.055, -1.8, 7.242], [-7.697, -4.404, 7.274], [-1.531, 0.892, 7.273], [-6.118, -0.006, 7.849], [-9.236, -5.308, 7.861], [-4.583, 2.657, 7.864], [0.008, -0.002, 7.872], [-4.601, -2.684, 7.852], [-6.168, -5.315, 7.884], [-3.067, -0.026, 7.876], [-7.673, -2.611, 7.89], [-4.373, 2.584, 9.745], [-6.057, -0.183, 9.736], [-1.734, 2.798, 9.736], [-6.273, -5.347, 9.756], [-10.653, -2.776, 9.752], [-4.589, -2.657, 9.723], [-7.534, -2.267, 9.771], [-3.21, -0.17, 9.748], [-5.978, 1.686, 11.16], [-6.181, -3.523, 11.235], [-7.882, -6.244, 11.19], [-1.554, -0.894, 11.255], [-9.193, -3.452, 12.067], [-3.01, 1.611, 12.094], [-7.894, -0.506, 12.11], [-4.36, -1.346, 12.136], [-4.586, -3.619, 14.104], [-0.713, 0.398, 14.317], [-7.159, -4.371, 14.361], [-5.074, 2.489, 14.35], [-2.272, 3.069, 14.455], [-8.753, -1.743, 14.532], [-3.458, -0.111, 14.529], [-6.113, -0.956, 14.755], [-9.371, -3.308, 16.841], [-7.805, -5.981, 16.835], [-5.157, -5.247, 16.907], [-6.666, -2.696, 16.916], [-2.822, 1.439, 16.861], [-1.311, -1.224, 16.819], [-3.96, -1.938, 16.89], [-5.526, 0.831, 16.895], [-7.285, -4.308, 19.284], [-8.751, -1.71, 19.264], [-6.086, -0.939, 19.235], [-4.564, -3.57, 19.268], [-0.69, 0.371, 19.291], [-2.26, 3.048, 19.318], [-4.949, 2.446, 19.314], [-3.412, -0.189, 19.272]]}}, {"contact_face": "(111)", "contact_strains_percent": [-4.5, -4.5], "area_angstrom2": 73.7, "formula": "C72Ir23Si78Y23", "electron_barrier_eV": 2.19, "hole_barrier_eV": 0.94, "interface_energy_J_per_m2": 1.22, "rough_electron_barrier_at_the_opposite_face_eV": 1.41, "k_mesh": [4, 4, 1], "largest_force_eV_per_angstrom": 0.042, "relaxation_settled": true, "thickest_mixed_layer_angstrom": 0.1, "contact_atoms": 46, "contact_atoms_over_3.6_angstrom_from_the_semiconductors": 27, "structure_from_the_learned_potential": {"lattice_angstrom": [[9.227, 0.0, 0.0], [4.614, 7.991, 0.0], [-2.238, -3.079, 34.297]], "species": ["Y", "Y", "Y", "Y", "Ir", "Ir", "Ir", "Ir", "Y", "Y", "Y", "Y", "Ir", "Ir", "Ir", "Si", "Si", "Si", "Si", "Si", "Si", "Si", "Si", "Si", "Si", "C", "C", "C", "C", "C", "C", "C", "C", "C", "Si", "Si", "Si", "Si", "Si", "Si", "Si", "Si", "Si", "C", "C", "C", "C", "C", "C", "C", "C", "C", "Si", "Si", "Si", "Si", "Si", "Si", "Si", "Si", "Si", "C", "C", "C", "C", "C", "C", "C", "C", "C", "Si", "Si", "Si", "Si", "Si", "Si", "Si", "Si", "Si", "C", "C", "C", "C", "C", "C", "C", "C", "C", "Si", "Si", "Si", "Si", "Si", "Si", "Si", "Si", "Si", "C", "C", "C", "C", "C", "C", "C", "C", "C", "Si", "Si", "Si", "Si", "Si", "Si", "Si", "Si", "Si", "C", "C", "C", "C", "C", "C", "C", "C", "C", "Si", "Si", "Si", "Si", "Si", "Si", "Si", "Si", "Si", "C", "C", "C", "C", "C", "C", "C", "C", "C", "Si", "Si", "Si", "Si", "Si", "Si", "Si", "Si", "Si", "C", "C", "C", "C", "C", "C", "C", "C", "C", "Si", "Si", "Si", "Si", "Y", "Si", "Y", "Y", "Ir", "Ir", "Ir", "Ir", "Y", "Y", "Y", "Y", "Ir", "Ir", "Ir", "Ir", "Y", "Y", "Y", "Y", "Ir", "Ir", "Ir", "Ir", "Y", "Y", "Y", "Y", "Ir", "Ir", "Ir", "Ir"], "cartesian_positions_angstrom": [[10.764, 7.904, -15.575], [3.853, 3.927, -15.465], [8.454, 3.926, -15.464], [6.157, 7.899, -15.432], [1.537, 2.604, -14.618], [6.151, 2.543, -14.552], [3.835, 6.594, -14.502], [8.462, 6.589, -14.469], [6.139, 5.171, -13.345], [8.137, 1.072, -13.128], [4.17, 1.073, -13.111], [10.768, 5.676, -13.099], [3.724, 3.896, -12.53], [8.564, 3.906, -12.53], [6.15, 7.9, -12.481], [1.529, 2.571, -12.364], [10.768, 7.991, -10.609], [7.758, 2.802, -10.474], [4.547, 2.803, -10.472], [9.142, 5.193, -10.461], [3.164, 5.192, -10.459], [7.545, 7.98, -10.444], [4.759, 7.98, -10.444], [6.156, 5.381, -10.368], [1.539, 2.658, -10.088], [10.766, 6.163, -9.994], [4.576, 0.917, -9.99], [7.727, 0.916, -9.987], [6.152, 3.573, -9.806], [4.601, 6.22, -9.763], [7.706, 6.221, -9.76], [9.223, 3.549, -9.579], [3.082, 3.548, -9.577], [1.539, 0.88, -9.573], [4.601, 0.899, -7.986], [7.702, 0.899, -7.985], [10.766, 6.201, -7.986], [6.153, 3.566, -7.899], [7.69, 6.215, -7.874], [4.616, 6.214, -7.876], [9.216, 3.559, -7.76], [3.088, 3.559, -7.758], [1.538, 0.875, -7.755], [6.151, 1.768, -7.34], [12.288, 7.114, -7.33], [9.244, 7.115, -7.329], [7.671, 4.451, -7.223], [4.633, 4.451, -7.224], [10.765, 4.467, -7.216], [6.152, 7.081, -7.218], [3.099, 1.764, -7.214], [9.205, 1.764, -7.215], [6.152, 1.772, -5.394], [7.68, 4.446, -5.34], [9.237, 7.111, -5.389], [9.213, 1.769, -5.336], [10.766, 4.456, -5.335], [12.293, 7.11, -5.39], [3.091, 1.768, -5.334], [4.624, 4.447, -5.34], [6.152, 7.094, -5.337], [7.677, 0.884, -4.73], [9.225, 3.553, -4.718], [10.765, 6.228, -4.729], [1.537, 0.887, -4.717], [3.079, 3.554, -4.718], [4.602, 6.223, -4.724], [4.627, 0.884, -4.73], [6.152, 3.543, -4.723], [7.701, 6.222, -4.724], [7.69, 0.888, -2.832], [9.227, 3.552, -2.832], [10.765, 6.215, -2.832], [1.538, 0.888, -2.832], [3.076, 3.552, -2.832], [4.614, 6.215, -2.832], [4.614, 0.888, -2.832], [6.152, 3.552, -2.832], [7.69, 6.215, -2.832], [0.0, 0.0, -2.209], [1.538, 2.664, -2.209], [3.076, 5.327, -2.209], [3.076, 0.0, -2.209], [4.614, 2.664, -2.209], [6.152, 5.327, -2.209], [6.152, 0.0, -2.209], [7.69, 2.664, -2.209], [9.227, 5.327, -2.209], [0.0, 0.0, -0.315], [1.538, 2.664, -0.315], [3.076, 5.327, -0.315], [3.076, 0.0, -0.315], [4.614, 2.664, -0.315], [6.152, 5.327, -0.315], [6.152, 0.0, -0.315], [7.69, 2.664, -0.315], [9.227, 5.327, -0.315], [7.69, 0.888, 0.315], [9.227, 3.552, 0.315], [10.765, 6.215, 0.315], [1.538, 0.888, 0.315], [3.076, 3.552, 0.315], [4.614, 6.215, 0.315], [4.614, 0.888, 0.315], [6.152, 3.552, 0.315], [7.69, 6.215, 0.315], [7.69, 0.888, 2.203], [9.227, 3.552, 2.203], [10.765, 6.215, 2.203], [1.538, 0.888, 2.203], [3.076, 3.552, 2.203], [4.614, 6.215, 2.203], [4.614, 0.888, 2.203], [6.152, 3.552, 2.203], [7.69, 6.215, 2.203], [6.152, 1.776, 2.826], [7.69, 4.44, 2.826], [9.227, 7.103, 2.826], [9.227, 1.776, 2.826], [10.765, 4.44, 2.826], [12.303, 7.103, 2.826], [3.076, 1.776, 2.826], [4.614, 4.44, 2.826], [6.152, 7.103, 2.826], [6.154, 1.769, 4.729], [7.695, 4.44, 4.729], [9.232, 7.101, 4.731], [9.219, 1.781, 4.735], [10.758, 4.428, 4.727], [12.307, 7.115, 4.727], [3.075, 1.77, 4.721], [4.609, 4.442, 4.716], [6.156, 7.104, 4.721], [7.686, 0.896, 5.38], [9.216, 3.55, 5.38], [10.775, 6.208, 5.332], [1.538, 0.886, 5.336], [3.077, 3.545, 5.339], [4.619, 6.217, 5.338], [4.611, 0.885, 5.369], [6.149, 3.551, 5.336], [7.691, 6.217, 5.368], [6.143, 3.553, 7.209], [10.776, 6.206, 7.22], [4.631, 6.255, 7.23], [3.047, 3.514, 7.231], [1.481, 0.918, 7.226], [7.712, 6.184, 7.273], [4.65, 0.879, 7.275], [9.228, 3.574, 7.322], [7.666, 0.871, 7.322], [3.108, 5.307, 7.815], [9.232, 0.003, 7.856], [10.762, 2.654, 7.858], [6.143, 5.322, 7.844], [4.611, 2.67, 7.845], [9.255, 5.342, 7.897], [10.763, 7.954, 7.9], [3.067, 0.002, 7.878], [7.647, 2.684, 7.938], [3.396, 5.141, 9.662], [2.472, 0.348, 9.63], [4.717, 2.798, 9.732], [6.102, 5.165, 9.732], [9.561, 6.905, 9.76], [7.256, 2.921, 9.822], [13.344, 7.821, 10.277], [10.664, 3.174, 10.281], [6.824, 6.748, 11.266], [3.715, 1.376, 11.266], [11.339, 5.879, 11.526], [8.467, 2.208, 11.676], [4.368, 4.576, 12.34], [8.468, 4.825, 12.473], [6.201, 0.898, 12.472], [1.498, 0.903, 12.856], [13.123, 7.427, 13.528], [10.889, 3.559, 13.545], [8.552, 7.484, 13.554], [6.308, 3.456, 13.91], [8.537, 2.17, 14.76], [10.885, 6.139, 14.57], [3.924, 2.145, 14.664], [6.249, 6.171, 14.679], [1.608, 0.835, 15.811], [3.948, 4.813, 15.604], [6.212, 0.806, 15.677], [8.555, 4.864, 15.686], [6.208, 3.503, 16.795], [8.564, 7.485, 16.726], [10.871, 3.544, 16.727], [13.116, 7.449, 16.686], [8.535, 2.148, 17.825], [10.855, 6.172, 17.872], [3.905, 2.168, 17.741], [6.201, 6.185, 17.84]]}, "structure_relaxed_in_r2scan": {"lattice_angstrom": [[9.227, 0.0, 0.0], [4.614, 7.991, 0.0], [-2.219, -2.935, 34.311]], "species": ["Y", "Y", "Y", "Y", "Ir", "Ir", "Ir", "Ir", "Y", "Y", "Y", "Y", "Ir", "Ir", "Ir", "Si", "Si", "Si", "Si", "Si", "Si", "Si", "Si", "Si", "Si", "C", "C", "C", "C", "C", "C", "C", "C", "C", "Si", "Si", "Si", "Si", "Si", "Si", "Si", "Si", "Si", "C", "C", "C", "C", "C", "C", "C", "C", "C", "Si", "Si", "Si", "Si", "Si", "Si", "Si", "Si", "Si", "C", "C", "C", "C", "C", "C", "C", "C", "C", "Si", "Si", "Si", "Si", "Si", "Si", "Si", "Si", "Si", "C", "C", "C", "C", "C", "C", "C", "C", "C", "Si", "Si", "Si", "Si", "Si", "Si", "Si", "Si", "Si", "C", "C", "C", "C", "C", "C", "C", "C", "C", "Si", "Si", "Si", "Si", "Si", "Si", "Si", "Si", "Si", "C", "C", "C", "C", "C", "C", "C", "C", "C", "Si", "Si", "Si", "Si", "Si", "Si", "Si", "Si", "Si", "C", "C", "C", "C", "C", "C", "C", "C", "C", "Si", "Si", "Si", "Si", "Si", "Si", "Si", "Si", "Si", "C", "C", "C", "C", "C", "C", "C", "C", "C", "Si", "Si", "Si", "Si", "Y", "Si", "Y", "Y", "Ir", "Ir", "Ir", "Ir", "Y", "Y", "Y", "Y", "Ir", "Ir", "Ir", "Ir", "Y", "Y", "Y", "Y", "Ir", "Ir", "Ir", "Ir", "Y", "Y", "Y", "Y", "Ir", "Ir", "Ir", "Ir"], "cartesian_positions_angstrom": [[10.762, 7.781, -15.555], [3.775, 3.777, -15.442], [8.524, 3.777, -15.42], [6.151, 7.672, -15.4], [1.543, 2.268, -14.575], [6.148, 2.401, -14.555], [3.792, 6.458, -14.442], [8.494, 6.451, -14.419], [6.115, 4.986, -13.36], [8.22, 1.008, -13.101], [4.063, 1.008, -13.115], [10.754, 5.881, -12.865], [3.679, 3.91, -12.506], [8.562, 3.954, -12.492], [6.148, 7.556, -12.379], [1.491, 2.903, -12.423], [10.767, 8.01, -10.635], [7.762, 2.808, -10.476], [4.546, 2.809, -10.484], [9.126, 5.2, -10.413], [3.179, 5.199, -10.418], [7.558, 7.958, -10.416], [4.746, 7.958, -10.419], [6.16, 5.483, -10.428], [1.538, 2.658, -10.137], [10.766, 6.173, -10.006], [4.579, 0.925, -9.999], [7.725, 0.926, -9.996], [6.153, 3.623, -9.862], [4.594, 6.222, -9.722], [7.716, 6.226, -9.714], [9.234, 3.542, -9.576], [3.074, 3.542, -9.582], [1.539, 0.895, -9.601], [4.601, 0.906, -7.982], [7.704, 0.907, -7.982], [10.767, 6.208, -7.972], [6.152, 3.587, -7.925], [7.695, 6.221, -7.851], [4.611, 6.219, -7.856], [9.221, 3.559, -7.76], [3.086, 3.559, -7.763], [1.539, 0.887, -7.77], [6.153, 1.788, -7.355], [12.286, 7.124, -7.318], [9.249, 7.124, -7.316], [7.675, 4.452, -7.22], [4.631, 4.452, -7.221], [10.768, 4.47, -7.215], [6.153, 7.095, -7.215], [3.098, 1.768, -7.215], [9.208, 1.767, -7.214], [6.152, 1.779, -5.396], [7.68, 4.446, -5.339], [9.241, 7.115, -5.382], [9.215, 1.77, -5.335], [10.766, 4.46, -5.334], [12.292, 7.115, -5.383], [3.09, 1.77, -5.335], [4.625, 4.447, -5.339], [6.152, 7.099, -5.335], [7.677, 0.889, -4.733], [9.226, 3.555, -4.72], [10.766, 6.23, -4.727], [1.538, 0.89, -4.717], [3.079, 3.555, -4.72], [4.604, 6.224, -4.725], [4.627, 0.889, -4.733], [6.152, 3.546, -4.723], [7.701, 6.225, -4.725], [7.69, 0.888, -2.832], [9.227, 3.552, -2.832], [10.765, 6.215, -2.832], [1.538, 0.888, -2.832], [3.076, 3.552, -2.832], [4.614, 6.215, -2.832], [4.614, 0.888, -2.832], [6.152, 3.552, -2.832], [7.69, 6.215, -2.832], [0.0, 0.0, -2.209], [1.538, 2.664, -2.209], [3.076, 5.327, -2.209], [3.076, 0.0, -2.209], [4.614, 2.664, -2.209], [6.152, 5.327, -2.209], [6.152, 0.0, -2.209], [7.69, 2.664, -2.209], [9.227, 5.327, -2.209], [0.0, 0.0, -0.315], [1.538, 2.664, -0.315], [3.076, 5.327, -0.315], [3.076, 0.0, -0.315], [4.614, 2.664, -0.315], [6.152, 5.327, -0.315], [6.152, 0.0, -0.315], [7.69, 2.664, -0.315], [9.227, 5.327, -0.315], [7.69, 0.888, 0.315], [9.227, 3.552, 0.315], [10.765, 6.215, 0.315], [1.538, 0.888, 0.315], [3.076, 3.552, 0.315], [4.614, 6.215, 0.315], [4.614, 0.888, 0.315], [6.152, 3.552, 0.315], [7.69, 6.215, 0.315], [7.69, 0.888, 2.203], [9.227, 3.552, 2.203], [10.765, 6.215, 2.203], [1.538, 0.888, 2.203], [3.076, 3.552, 2.203], [4.614, 6.215, 2.203], [4.614, 0.888, 2.203], [6.152, 3.552, 2.203], [7.69, 6.215, 2.203], [6.152, 1.776, 2.826], [7.69, 4.44, 2.826], [9.227, 7.103, 2.826], [9.227, 1.776, 2.826], [10.765, 4.44, 2.826], [12.303, 7.103, 2.826], [3.076, 1.776, 2.826], [4.614, 4.44, 2.826], [6.152, 7.103, 2.826], [6.153, 1.771, 4.726], [7.695, 4.441, 4.726], [9.231, 7.101, 4.73], [9.221, 1.779, 4.734], [10.757, 4.429, 4.726], [12.308, 7.115, 4.725], [3.076, 1.771, 4.719], [4.608, 4.442, 4.713], [6.156, 7.106, 4.719], [7.683, 0.901, 5.378], [9.212, 3.549, 5.38], [10.777, 6.208, 5.338], [1.54, 0.886, 5.334], [3.077, 3.546, 5.332], [4.619, 6.216, 5.331], [4.613, 0.886, 5.364], [6.148, 3.554, 5.334], [7.69, 6.216, 5.365], [6.14, 3.557, 7.202], [10.786, 6.203, 7.223], [4.627, 6.256, 7.214], [3.046, 3.517, 7.215], [1.485, 0.918, 7.221], [7.715, 6.188, 7.27], [4.65, 0.879, 7.268], [9.233, 3.576, 7.313], [7.669, 0.869, 7.309], [3.116, 5.303, 7.817], [9.228, 0.001, 7.846], [10.764, 2.659, 7.851], [6.142, 5.324, 7.84], [4.61, 2.673, 7.839], [9.259, 5.338, 7.901], [10.771, 7.956, 7.899], [3.07, 0.004, 7.87], [7.64, 2.689, 7.945], [3.421, 5.132, 9.662], [2.481, 0.35, 9.608], [4.636, 2.8, 9.721], [6.039, 5.245, 9.722], [9.585, 6.896, 9.754], [7.24, 2.911, 9.811], [13.336, 7.85, 10.225], [10.633, 3.179, 10.236], [6.914, 6.752, 11.253], [3.748, 1.307, 11.263], [11.346, 5.876, 11.537], [8.434, 2.228, 11.669], [4.361, 4.57, 12.349], [8.488, 4.837, 12.514], [6.198, 0.87, 12.498], [1.504, 0.882, 12.83], [13.121, 7.433, 13.569], [10.877, 3.534, 13.586], [8.54, 7.488, 13.606], [6.326, 3.452, 13.906], [8.546, 2.163, 14.77], [10.885, 6.122, 14.583], [3.932, 2.152, 14.669], [6.242, 6.163, 14.699], [1.623, 0.832, 15.81], [3.946, 4.799, 15.652], [6.227, 0.795, 15.691], [8.56, 4.853, 15.726], [6.214, 3.489, 16.818], [8.582, 7.492, 16.763], [10.884, 3.52, 16.758], [13.139, 7.437, 16.707], [8.548, 2.162, 17.754], [10.889, 6.152, 17.851], [3.918, 2.117, 17.803], [6.202, 6.164, 17.838]]}}], "notes_on_the_results": {"notes": ["the search could add or remove atoms at the chemical potentials given, as if from a reservoir, and the interface energy includes what that gained; had the two crystals been their only source, with pure elements left over, the same cells would give 1.63 J/m², or less if those elements reacted in turn"]}, "run_times": ["structure search with the learned potential PET-MAD, 3 runs (157 to 196 atoms): 834 to 1,078 s each on 16 vCPUs (AMD EPYC).", "r²SCAN relaxation in our DFT code, 3 runs (157 to 196 atoms): 179 to 212 s each on 16 vCPUs (AMD EPYC, Intel Xeon).", "r²SCAN single point in our DFT code (157 atoms): 297 s on 16 vCPUs (AMD EPYC).", "r²SCAN single point in our DFT code, 2 runs (184 to 196 atoms): 174 to 290 s each on 16 vCPUs (AMD EPYC, Intel Xeon)."]}